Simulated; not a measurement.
{"title": "On bare bixbyite In₂O₃(111), GaCl₃ converts the oxide: one In atom leaves with Cl ligands, and the rest of the reagent stays", "sort": "conversion", "process": "A model of a step in thermal atomic layer etching. Materials and reagents are varied systematically, so this pair needn't be a known or workable etch.", "surface": "bare bixbyite In₂O₃(111). The reacting atom is one of the top In atoms, chosen for its low coordination. It starts with 5 O as neighbours.", "notation": "Each energy is that of its equation's right side less the left, so it's negative where energy is released. What isn't in square brackets is a gas.", "series": [{"series": "On oxides, GaCl₃ converts the oxide: a metal atom leaves with Cl ligands, and the rest of the reagent stays", "what_changes": "the surface", "here": "bare bixbyite In₂O₃(111)"}, {"series": "On the (111) face of a bixbyite oxide, GaCl₃ converts the oxide: a metal atom leaves with Cl ligands, and the rest of the reagent stays", "what_changes": "the compound", "here": "In₂O₃"}, {"series": "On bare bixbyite In₂O₃(111), a reagent converts the oxide: one In atom leaves with Cl ligands, and the rest of the reagent stays", "what_changes": "the reagent", "here": "GaCl₃"}, {"series": "On bare bixbyite In₂O₃(111), MCl₃ converts the oxide: one In atom leaves with Cl ligands, and the rest of the reagent stays", "what_changes": "the central atom M", "here": "Ga"}], "method": {"slab": "The slab was cut from the bulk crystal, with 3 trilayers, of which the lowest is held. Its back is bare and relaxed. For this record DFT relaxed all but the 40 held atoms of the slab's 120 (In₄₈O₇₂), in a periodic cell of 14.32 by 14.32 Å at 120° (1.78 nm²) that is 27.5 Å high.", "dft": "Plane-wave PAW DFT in our DFT code, with a cutoff of 570 eV (around which the plane waves fade out), the Γ point alone, Gaussian smearing of 0.02 eV and a dipole correction. Each gas is one molecule in a box, at the same cutoff. Structures were converged on r²SCAN+rVV10's own forces, to 0.03 eV/Å unless a doubt says otherwise, by our optimiser, in which a learned potential only chooses the next point. Each energy is then a single point with a search for lower electronic states, magnetic ones included. The values in HSE06-D3(BJ), rev-vdW-DF2, RPBE and ωB97M-V are such single points on r²SCAN+rVV10's structures, and not those methods' own minima or saddles. RPBE has no dispersion term, so can put a state that dispersion binds, as it does a large adsorbed molecule, far too high.", "search": "Each changed surface was searched with the potential PET-MAD-S 1.6, learned from r²SCAN without spin, with D3(BJ) added, in 432 relaxations from random starts, short hot dynamics, ligands placed anew and hops of anions. Only forms in which every ligand is whole and bonded to some metal atom or the new centre, and no other metal atom has moved by over 1.6 Å, were counted. Those counts include a deeper search, from new starts and with more moves of anions, for the surface with 1 Ga in place of its In atom. Molecules' shapes and spins were searched with the learned potential OrbMol-v2. DFT relaxed the lowest one or few of each, and its own lowest is given. A lower form may exist."}, "known_errors": ["This sort of step hasn't been checked against measurements on surfaces.", "A search with twice the effort and another seed led DFT to a form of one of the changed surfaces over 0.1 eV lower in 11 of 46 repeated cases (by up to 1.33 eV). Those repeats were made without any deeper search. On halides, slabs with 1.5 to 2.1 times the atoms changed 12 cases' energies by 0.076 eV on average (2.1% of their mean size), and by at most 0.22. VASP, on the same structures and where it found the same total moments, changed 26 cases' energies by 0.035 eV on average (1.3% of their mean size), and by at most 0.18. A finer k-mesh changed 24 cases' energies by 0.007 eV on average (0.2% of their mean size), and by at most 0.08.", "With two or more ligands on the atom, one search alone can miss a far lower form. ", "Molecules and crystals passed our check of the changes between like cases, against measured or tabulated enthalpies, which include the vibrations that these energies lack. r²SCAN+rVV10's mean errors, with their shares of the enthalpies' mean size, were 0.17 eV (5%) for 19 sublimations of halides, 0.10 eV (9%) for 13 gaseous dimers and adducts, 0.31 eV (33%) for 9 gas reactions that each exchange two to four F for Cl (half of it from InF₃ alone) and 0.33 eV (35%) for 4 reactions that form gaseous acetylacetonates. In the first two groups its values mostly lie above the enthalpies. On r²SCAN+rVV10's structures the four shares were 4, 8, 50 and 52% in HSE06-D3(BJ); 11, 10, 39 and 46% in rev-vdW-DF2; 43, 42, 41 and 53% in RPBE; 4, 5, 35 and 24% in ωB97M-V.", "Energies are electronic ones, extrapolated to no smearing, with no zero-point, thermal or entropy terms and no spin–orbit coupling. They hold for this slab and coverage, and the slab's size wasn't varied for this case.", "These are differences between minima. No barrier was calculated, nor any decomposition of the ligands, and each gas is the one written molecule, though some would condense or form larger ones.", "A conversion counts from the free reagent and the bare surface, so it includes the binding of all that stays. The merely adsorbed reagent may lie far lower, so a negative value doesn't show that the oxide is etched."], "values": [{"quantity": "energy of the conversion", "definition": "[the starting surface] + GaCl₃ → [the surface with 1 Ga in place of its In atom] + InCl₃", "eV": {"r²SCAN+rVV10": 0.28, "HSE06-D3(BJ)": 0.27, "rev-vdW-DF2": 0.15, "RPBE": 0.04, "ωB97M-V": 0.24}, "agreement": "The 4 methods with dispersion agree on the sign, and span 0.13 eV, or 46% of r²SCAN+rVV10's value. RPBE, without dispersion, has the same sign as r²SCAN+rVV10."}], "states": {"about": "All of these are r²SCAN+rVV10's, unless a key names another method. An atom's number is its place in the cell, and a bonded neighbour is any atom within about 1.3 times the sum of the covalent radii. A slab's gap and edges are those of the whole thin slab at its k-points, surface states and underside included, so they aren't the material's own. Where a molecule has no bound empty level, its LUMO is a state of its box. The dipole is the whole cell's, and is positive where its positive end is on top. Numbers differ from state to state. Positions are those of the reacting atom, its ligands and their bonded neighbours, or of the atoms around a vacancy, with the vacuum along +z.", "each": [{"state": "the starting surface", "formula": "In₄₈O₇₂", "bonded_neighbours_Å": {"In107": "O116 2.10, O78 2.13, O109 2.13, O110 2.15, O89 2.30"}, "bonds_that_tie_it_to_the_surface_Å": {"In107": [2.1, 2.13, 2.13, 2.15, 2.3]}, "bader_charges_e": {"In107": 1.91}, "gap_eV": {"r²SCAN+rVV10": 1.42, "HSE06-D3(BJ)": 2.39}, "band_edges_from_the_vacuum_eV": {"r²SCAN+rVV10": {"highest_filled": -6.51, "lowest_empty": -5.09}, "HSE06-D3(BJ)": {"highest_filled": -7.19, "lowest_empty": -4.8}}, "dipole_e_Å": 0.0, "positions_Å": "O78 5.51 3.12 10.99; O89 3.23 4.23 12.35; In107 5.17 3.21 13.09; O109 6.97 2.15 13.48; O110 5.53 5.29 13.48; O116 3.66 1.83 13.58"}, {"state": "GaCl₃", "formula": "GaCl₃", "bonded_neighbours_Å": {"Ga1": "Cl4 2.10, Cl3 2.10, Cl2 2.10"}, "bader_charges_e": {"Ga1": 1.61, "Cl4": -0.54}}, {"state": "the surface with 1 Ga in place of its In atom", "formula": "GaIn₄₇O₇₂", "other_starts_relaxed_by_dft_lie_higher_by_eV": [0.0], "bonded_neighbours_Å": {"Ga120": "O115 1.91, O78 1.92, O108 1.95, O109 1.97, O89 2.33"}, "bonds_that_tie_it_to_the_surface_Å": {"Ga120": [1.91, 1.92, 1.95, 1.97, 2.33]}, "bader_charges_e": {"Ga120": 1.94}, "gap_eV": {"r²SCAN+rVV10": 1.4, "HSE06-D3(BJ)": 2.38}, "band_edges_from_the_vacuum_eV": {"r²SCAN+rVV10": {"highest_filled": -6.47, "lowest_empty": -5.07}, "HSE06-D3(BJ)": {"highest_filled": -7.15, "lowest_empty": -4.77}}, "dipole_e_Å": 0.01, "positions_Å": "O78 5.49 3.13 11.02; O89 3.22 4.24 12.29; O108 6.86 2.24 13.35; O109 5.53 5.08 13.36; O115 3.85 1.93 13.38; Ga120 5.20 3.19 12.91"}, {"state": "InCl₃", "formula": "InCl₃", "bonded_neighbours_Å": {"In1": "Cl2 2.30, Cl3 2.30, Cl4 2.30"}, "bader_charges_e": {"In1": 1.62, "Cl2": -0.54, "Cl3": -0.54, "Cl4": -0.54}, "homo_lumo_gap_eV": {"r²SCAN+rVV10": 4.79, "HSE06-D3(BJ)": 5.73}, "positions_Å": "In1 7.91 8.01 7.95; Cl2 7.73 6.33 9.51; Cl3 6.33 9.67 7.86; Cl4 9.68 8.03 6.49"}]}, "run_times": ["r²SCAN+rVV10 relaxation in our DFT code, with the learned potential PET-MAD choosing the steps, 3 runs (120 atoms): 43 to 112 s each on 16 vCPUs (AMD EPYC, Intel Xeon).", "r²SCAN+rVV10 single point in our DFT code, with a search for lower electronic states, 3 runs (120 atoms): 70 to 252 s each on 16 vCPUs (AMD EPYC, Intel Xeon).", "search for low forms with the learned potential PET-MAD and D3(BJ), 3 runs (120 to 122 atoms): 1,758 to 2,277 s each on 16 vCPUs (AMD EPYC, Intel Xeon).", "search for low forms with the learned potential PET-MAD and D3(BJ), 2 runs (120 to 122 atoms): 1,525 to 2,192 s each on 32 vCPUs (AMD EPYC).", "rev-vdW-DF2 single point in our DFT code, with a search for lower electronic states, 2 runs (120 atoms): 56 to 158 s each on 16 vCPUs (AMD EPYC, Intel Xeon).", "RPBE single point in our DFT code, with a search for lower electronic states, 2 runs (120 atoms): 35 to 177 s each on 16 vCPUs (AMD EPYC, Intel Xeon).", "HSE06-D3(BJ) single point in our DFT code, with a search for lower electronic states (120 atoms): 15 s on one H100.", "ωB97M-V single point in our DFT code, with a search for lower electronic states (120 atoms): 31 s on one H200.", "search for a molecule's low forms with the learned potential OrbMol-v2, 2 runs (4 atoms): 12 to 20 s each on 8 vCPUs (AMD EPYC).", "r²SCAN+rVV10 relaxation of a molecule in our DFT code, with the learned potential OrbMol-v2 choosing the steps, 2 runs (4 atoms): 16 to 19 s each on 16 vCPUs (AMD EPYC).", "r²SCAN+rVV10 single point of a molecule in our DFT code, with a search for lower electronic states, 2 runs (4 atoms): 28 to 33 s each on 8 vCPUs (AMD EPYC).", "rev-vdW-DF2 single point of a molecule in our DFT code, with a search for lower electronic states, 2 runs (4 atoms): 19 to 21 s each on 8 vCPUs (AMD EPYC).", "RPBE single point of a molecule in our DFT code, with a search for lower electronic states, 2 runs (4 atoms): 10 to 12 s each on 8 vCPUs (AMD EPYC).", "HSE06-D3(BJ) single point of a molecule in our DFT code, with a search for lower electronic states, 2 runs (4 atoms): 27 s each on 8 vCPUs (AMD EPYC).", "ωB97M-V single point of a molecule in our DFT code, with a search for lower electronic states, 2 runs (4 atoms): 55 to 56 s each on 8 vCPUs (AMD EPYC).", "HSE06-D3(BJ) single point in our DFT code, with a search for lower electronic states (120 atoms): 364 s on 16 vCPUs (AMD EPYC).", "ωB97M-V single point in our DFT code, with a search for lower electronic states (120 atoms): 968 s on 16 vCPUs (AMD EPYC)."]}